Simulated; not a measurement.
{"formula": "SrCrF6", "space_group": "C2/m", "property": "shifts of the vibrations at Γ with pressure", "method": {"name": "harmonic modes at Γ, from force constants by displacements in r²SCAN+U, in cells with 2% less and more volume, with the shape and atoms relaxed, in the same magnetic order", "program": "The DFT code, with our own scripts for the modes and their slopes", "known_error": "We haven't tested a magnet's slopes against measurement, but in 14 insulators without moments, half of 62 measured slopes, all under 10 cm⁻¹ per GPa, were met within 0.4."}, "notes": ["A Grüneisen parameter is −d ln ν/d ln V, and a slope is that times the frequency over the bulk modulus, both at zero pressure and 0 K.", "A line whose frequency is imaginary or zero is given no shift.", "In our tests, two codes' Grüneisen parameters differed by up to 0.15 for lines above 170 cm⁻¹, and mostly by up to 0.4 for those from 90 to 150, and none under 90 was compared. For a line near 90 cm⁻¹ that pressure softens fast, they were −5.9 and −4.4.", "Polar modes are taken at their transverse frequencies.", "The cell's angles change too, so the axes' changes needn't add up to the volume's.", "A negative frequency is an imaginary one.", "The remaining notes are on the crystal's structure and ground state.", "In our tests on five chlorides and bromides, the gap in r²SCAN with a U was up to 1.5 eV too narrow. We have tested no fluoride, whose gap may be several eV too narrow.", "r²SCAN+U can choose the wrong magnetic order, or give one to a crystal that really has none.", "With a U, an order of the d orbitals can distort a crystal far more than it really does."], "caution": "Some of these results are doubtful; see the notes after them.", "values": {"highest_mode_slope_cm-1_per_GPa": null, "highest_mode_gruneisen_parameter": null, "least_gruneisen_parameter_of_modes_from_50_cm-1": null, "modes": [{"frequency_cm-1": -39, "symmetry": "Bg", "allowed_in": "Raman", "gruneisen_parameter": null, "slope_cm-1_per_GPa": null, "kinetic_energy_and_motion": "F 100%; turns CrF₆ groups"}, {"frequency_cm-1": 99, "symmetry": "Au", "allowed_in": "infrared", "gruneisen_parameter": null, "slope_cm-1_per_GPa": null, "kinetic_energy_and_motion": "Sr 65%, F 26%"}, {"frequency_cm-1": 108, "symmetry": "Bu", "allowed_in": "infrared", "gruneisen_parameter": null, "slope_cm-1_per_GPa": null, "kinetic_energy_and_motion": "Sr 65%, F 26%"}, {"frequency_cm-1": 124, "symmetry": "Bu", "allowed_in": "infrared", "gruneisen_parameter": null, "slope_cm-1_per_GPa": null, "kinetic_energy_and_motion": "Sr 64%, F 31%"}, {"frequency_cm-1": 130, "symmetry": "Bg", "allowed_in": "Raman", "gruneisen_parameter": null, "slope_cm-1_per_GPa": null, "kinetic_energy_and_motion": "F 100%; turns CrF₆ groups"}, {"frequency_cm-1": 145, "symmetry": "Ag", "allowed_in": "Raman", "gruneisen_parameter": null, "slope_cm-1_per_GPa": null, "kinetic_energy_and_motion": "F 100%; turns CrF₆ groups"}, {"frequency_cm-1": 217, "symmetry": "Bu", "allowed_in": "infrared", "gruneisen_parameter": null, "slope_cm-1_per_GPa": null, "kinetic_energy_and_motion": "F 99%; bends CrF₆ groups"}, {"frequency_cm-1": 243, "symmetry": "Au", "allowed_in": "infrared", "gruneisen_parameter": null, "slope_cm-1_per_GPa": null, "kinetic_energy_and_motion": "F 97%; bends CrF₆ groups"}, {"frequency_cm-1": 254, "symmetry": "Au", "allowed_in": "infrared", "gruneisen_parameter": null, "slope_cm-1_per_GPa": null, "kinetic_energy_and_motion": "F 99%; bends CrF₆ groups"}, {"frequency_cm-1": 287, "symmetry": "Bu", "allowed_in": "infrared", "gruneisen_parameter": null, "slope_cm-1_per_GPa": null, "kinetic_energy_and_motion": "F 71%, Cr 29%; bends CrF₆ groups"}, {"frequency_cm-1": 295, "symmetry": "Ag", "allowed_in": "Raman", "gruneisen_parameter": null, "slope_cm-1_per_GPa": null, "kinetic_energy_and_motion": "F 100%; bends CrF₆ groups"}, {"frequency_cm-1": 297, "symmetry": "Au", "allowed_in": "infrared", "gruneisen_parameter": null, "slope_cm-1_per_GPa": null, "kinetic_energy_and_motion": "F 75%, Cr 25%; bends CrF₆ groups"}, {"frequency_cm-1": 301, "symmetry": "Bg", "allowed_in": "Raman", "gruneisen_parameter": null, "slope_cm-1_per_GPa": null, "kinetic_energy_and_motion": "F 100%; bends CrF₆ groups"}, {"frequency_cm-1": 326, "symmetry": "Ag", "allowed_in": "Raman", "gruneisen_parameter": null, "slope_cm-1_per_GPa": null, "kinetic_energy_and_motion": "F 100%; bends CrF₆ groups"}, {"frequency_cm-1": 350, "symmetry": "Bu", "allowed_in": "infrared", "gruneisen_parameter": null, "slope_cm-1_per_GPa": null, "kinetic_energy_and_motion": "F 78%, Cr 22%; bends CrF₆ groups"}, {"frequency_cm-1": 475, "symmetry": "Ag", "allowed_in": "Raman", "gruneisen_parameter": null, "slope_cm-1_per_GPa": null, "kinetic_energy_and_motion": "F 100%; stretches Cr–F antisymmetrically"}, {"frequency_cm-1": 498, "symmetry": "Bg", "allowed_in": "Raman", "gruneisen_parameter": null, "slope_cm-1_per_GPa": null, "kinetic_energy_and_motion": "F 100%; stretches Cr–F antisymmetrically"}, {"frequency_cm-1": 563, "symmetry": "Bu", "allowed_in": "infrared", "gruneisen_parameter": null, "slope_cm-1_per_GPa": null, "kinetic_energy_and_motion": "F 51%, Cr 49%; stretches Cr–F antisymmetrically"}, {"frequency_cm-1": 600, "symmetry": "Bu", "allowed_in": "infrared", "gruneisen_parameter": null, "slope_cm-1_per_GPa": null, "kinetic_energy_and_motion": "F 53%, Cr 46%; stretches Cr–F antisymmetrically"}, {"frequency_cm-1": 605, "symmetry": "Au", "allowed_in": "infrared", "gruneisen_parameter": null, "slope_cm-1_per_GPa": null, "kinetic_energy_and_motion": "F 57%, Cr 43%; stretches Cr–F antisymmetrically"}, {"frequency_cm-1": 633, "symmetry": "Ag", "allowed_in": "Raman", "gruneisen_parameter": null, "slope_cm-1_per_GPa": null, "kinetic_energy_and_motion": "F 100%; stretches Cr–F symmetrically"}], "bulk_modulus_GPa": 68, "percent_change_of_axes_for_1_percent_of_volume": {"a": 0.28, "b": 0.42, "c": 0.29}}, "structure": {"cell": {"a": 6.209, "b": 7.19, "c": 4.6, "beta": 103.1}, "sites": [["Sr", "2a", 0, 0, 0], ["Cr", "2d", 0, 0.5, 0.5], ["F", "4i", 0.219, 0, 0.5764], ["F", "8j", 0.1013, 0.3251, 0.7798]], "relaxed_in": "r²SCAN+U (U = 1 eV on Cr)", "starting_structure": "a measured one from the Crystallography Open Database"}, "ground_state": {"method": "r²SCAN+U", "program": "dft", "energy_above_hull_meV_per_atom": 0, "magnetic_order": "ferromagnetic", "kind_of_order_is_decided_in_this_method": false}, "notes_on_the_results": {"notes": ["An imaginary frequency means that in r²SCAN+U the crystal would distort along that vibration. Moving the atoms along the vibration at 39i cm⁻¹ would lower the space group to P-1.", "No shift counts as a value, since the structure is unstable as calculated.", "Its harmonic spectrum, by frozen waves, has a mode of 39i cm⁻¹ at Γ, so the crystal may distort at 0 K, and all of this is for the undistorted structure.", "The remaining notes are on the crystal's structure and ground state.", "The crystal's relaxation began in space group R-3m with 8 atoms in the primitive cell, and didn't keep that symmetry.", "The magnetic order is undecided, since the lowest states are too close to rank with confidence.", "The gap depends on the order: in r²SCAN+U and on the same k-points, another state, with opposed spins and no net moment, has a gap that is 0.14 eV wider."]}, "run_times": {"this_property": ["r²SCAN+U relaxation in a fixed cell, 9 runs (8 atoms, 384 k-points, spin-polarised): from 11 s (2 steps) to 30 s (5 steps) on 16 vCPUs (AMD EPYC), summing to 2.9 min.", "r²SCAN+U finite-difference Γ-point phonons with their ground state, 4 runs (8 atoms, spin-polarised): from 1.7 min (250 k-points) to 7.2 min (1,024 k-points) on 16 vCPUs (AMD EPYC), summing to 20 min.", "Together these used 6.0 vCPU-hours."]}}